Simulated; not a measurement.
{"formula": "YCu3Mn4O12", "space_group": "Im-3", "property": "optical response and colour of a metal", "method": {"name": "r²SCAN+U (U = 3 eV on Cu and 1.7 eV on Mn)", "program": "dft", "known_error": "In our tests on 21 metals, its reflectance near 633 nm missed the measured one by 4 percentage points in the median, but by 19 to 28 in copper, TiN and AuAl₂, and in an earlier test by 38 in VN."}, "notes": ["The spectrum is that of independent particles, without local fields or spin–orbit coupling. The free electrons' damping isn't calculated, but taken as 0.1 eV. The transitions between bands are smeared by 0.1 eV, and their lifetimes, which would smooth peaks and dips, are left out.", "A reflectance is a flat surface's at normal incidence, and the colour is that of its mirror reflection in daylight. They and ε are means over polarisations. The film is free-standing and has that mean ε, and the sunlight is AM1.5G. The sphere is far smaller than the wavelength, and a value for a range is a mean over photon energy.", "These are the figures of the magnetic order that is given, and can change much with that order. The plasma energy and colour can be far off if the moments are false.", "The lowest plasmon is taken as the first energy at which ε₁ rises through zero with an ε₂ under 2, or under 5 if that zero is sharp.", "The remaining notes are on the crystal's structure and ground state.", "r²SCAN+U can choose the wrong magnetic order, or give one to a crystal that really has none."], "caution": "The crystal's structure or ground state is in some doubt; see the notes after the results.", "values": {"unscreened_plasma_energy_of_free_electrons_eV": 2.06, "lowest_plasmon_eV": null, "interband_onset_eV": null, "reflectance_percent": {"450 nm": 28, "550 nm": 22, "633 nm": 24, "650 nm": 25}, "permittivity_at_633_nm": {"ε1": 6.5, "ε2": 4.1}, "interband_ε2": {"0.5 eV": 4.4, "0.75 eV": 2.1, "1 eV": 1.5, "1.25 eV": 1.4, "1.5 eV": 1.5, "2 eV": 3.8, "3 eV": 6.0, "5 eV": 6.3}, "colour_CIELAB": {"L*": 55, "a*": 4, "b*": -8, "C*": 8}, "sunlight_absorbed_by_an_opaque_piece_percent": 75, "daylight_through_a_10_nm_film_percent": 67, "absorption_of_a_small_sphere_in_water_um2_per_um3": {"400 to 700 nm": 7.6, "700 to 1350 nm": 3.4}, "mean_interband_ε2_from_800_to_2500_nm": 1.9}, "structure": {"cell": {"a": 7.259}, "sites": [["Y", "2a", 0, 0, 0], ["Cu", "6b", 0, 0.5, 0.5], ["Mn", "8c", 0.25, 0.25, 0.25], ["O", "24g", 0, 0.1782, 0.2973]], "relaxed_in": "r²SCAN+U (U = 3 eV on Cu and 1.7 eV on Mn)", "starting_structure": "a calculated one from the Materials Project"}, "ground_state": {"method": "r²SCAN+U", "program": "dft", "energy_above_hull_meV_per_atom": 5, "magnetic_order": "ferrimagnetic"}, "notes_on_the_results": {"notes": ["The mean ε₁ first rises through zero at 0.83 eV, but with an ε₂ of 2.4 that is too damped to count as a plasmon. With such a loss a zero counts only if its width is under a fifth of its energy, and this one's width is 0.23 eV, which depends on the assumed damping. The mean ε has no plasmon up to 24 eV.", "Up to 8 eV, the mean ε₂ of the transitions between bands has local peaks of 4.2 at 1.9 eV and 8.0 at 4.4 eV. It is already over 1 at 0.3 eV, the lowest energy that is looked at, so no onset is given.", "Between 0.5 and 5 eV, a small sphere of it in water absorbs with its most prominent peak at 0.72 eV, where its cross-section for each volume is 22 μm² per μm³ and ε is −2.8 + 3.4i. By 5 eV that cross-section has risen further, to 57. The sphere's plasmon needs ε₁ near −3.5 and a small ε₂.", "The remaining notes are on the crystal's structure and ground state.", "The crystal's relaxation began in space group Immm with 20 atoms in the primitive cell, and ended within 0.03 Å of the higher symmetry of space group Im-3.", "The ground state's Fermi level lies about 0.6 eV above a gap of about 0.4 eV, with 1 electron between them for every 20 atoms.", "The crystal comes out as a metal with its U, which suits insulators: a U favours moments, and an order of charges or orbitals that would open a gap can be missed."]}, "run_times": {"this_property": ["r²SCAN+U single point with independent-particle optics (20 atoms, 500 k-points, 91 empty bands, spin-polarised): 43 min on 16 vCPUs (AMD EPYC)."]}}